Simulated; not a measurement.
{"formula": "SrCN2", "space_group": "R-3m", "property": "relaxed structure and ground state", "method": {"name": "HSEsol", "program": "dft", "in_general": "The crystal is relaxed with density functional theory in a plane-wave PAW code, using HSEsol, a hybrid of PBEsol with a quarter of exact exchange at short range, with spin. DFT starts from a learned potential's guess (PET-MAD or PET-OMat) where that lies near the starting structure, and from the starting structure too where the guess goes far. A few collinear magnetic orders are tried wherever a moment survives, and the relaxation keeps the starting symmetry unless such an order lowers it. All this is at 0 K, for perfectly ordered crystals, without zero-point energy, spin–orbit coupling, a Hubbard U or long-range dispersion forces. Here r²SCAN relaxes each crystal first and searches its magnetic orders. HSEsol then relaxes it again on a coarser k-mesh, and its energy is corrected to the usual mesh by the change that r²SCAN shows between the two. In HSE06, where we tested it, that leaves an error of about 2 meV per atom in an insulator, and up to 20 in a metal. Where both functionals give a crystal no moments and a gap of over 0.15 eV, and r²SCAN shows that the coarser mesh displaces its structure, that is corrected in the same way.", "caveats": ["HSEsol keeps HSE06's screening length, which HSE06's authors chose partly by its agreement with 13 solids' measured band gaps, and this crystal may have been among them."]}, "values": {"volume_Å3_per_atom": 16.77, "density_g_per_cm3": 3.16, "formation_energy_eV_per_atom": -0.908, "band_gap_eV": 4.31, "least_direct_gap_eV": 5.33, "magnetic_order": "none"}, "structure": {"cell": {"a": 3.939, "c": 14.973}, "sites": [["Sr", "3a", 0, 0, 0], ["C", "3b", 0, 0, 0.5], ["N", "6c", 0, 0, 0.4183]], "relaxed_in": "HSEsol", "starting_structure": "a measured one from the Crystallography Open Database", "before_relaxation": {"space_group": "R-3m", "cell": {"a": 3.973, "c": 15.028}, "sites": [["Sr", "3a", 0, 0, 0], ["C", "3b", 0, 0, 0.5], ["N", "6c", 0, 0, 0.418]]}}, "measured": ["Measured at an unlisted temperature: a = 3.973 Å and c = 15.028 Å (Liao and Dronskowski, Acta Crystallographica E, 2004; COD 2204347). The relaxed volume is 2.1% smaller. In the measured cell, the relaxed fractional coordinates put every atom within 0.01 Å of its measured place."], "notes_on_the_results": {"notes": ["Relaxed SrCN₂: space group R-3m, 4 atoms in the primitive cell, 16.77 Å³ per atom, 3.16 g/cm³", "Neighbours: Sr has 6 N at 2.61 Å [SrN₆ octahedron, angles 82 to 98°]. C has 2 N at 1.22 Å (180° apart). N has 1 C at 1.22 Å and 3 Sr at 2.61 Å. The shortest Sr–Sr distance is 3.94 Å.", "Formation energy: −0.908 eV per atom, from fcc Sr (space group Fm-3m, ferromagnetic in the lowest state that our search found in HSEsol, unlike the real metal), graphite (space group P6_3/mmc) and N₂ molecules.", "Magnetism: no moments.", "r²SCAN had relaxed the crystal to 17.19 Å³ per atom.", "Band gap (HSEsol): 4.31 eV, indirect, from the zone-boundary point k = (0, 0, 1.5) to Γ. The least direct gap is 5.33 eV, at a point near k = (0.02, 0, 0.67). On this structure r²SCAN's gap is 3.58 eV, and its least direct gap is 4.56 eV. Here k is in the reciprocal axes of the conventional cell."]}, "run_times": {"this_calculation": ["r²SCAN single point, 4 runs (4 atoms): from 3 s to 4 s (both of those: 675 k-points) on 4 vCPUs, summing to 14 s.", "r²SCAN relaxation (4 atoms, 196 k-points, 6 steps): 7 s on 4 vCPUs (Intel Xeon 6975P-C).", "HSEsol relaxation (4 atoms, 49 k-points, 5 steps): 60 s on 16 vCPUs (Intel Xeon).", "r²SCAN single point with band energies, 3 runs (4 atoms, 196 k-points): from 3 s (bands at 13 k-points) to 4 s (bands at 99 k-points) on 4 vCPUs (AMD EPYC), summing to 10 s.", "HSEsol single point with band energies (4 atoms, 108 k-points, bands at 3 k-points): 6 s on 16 vCPUs (AMD EPYC).", "Together these used 20 vCPU-minutes."]}}